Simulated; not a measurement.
{"formula": "WMo3B4", "space_group": "Amm2", "property": "Bader charges", "method": {"name": "r²SCAN, with Bader's analysis of the density", "program": "our DFT code", "known_error": "In our tests on over 100 crystals, our DFT code's and VASP's mean charges of an element differed by 0.01 e in the median, and by about 0.3 e at most, in perchlorates, where our DFT code's match a calculation with all the electrons."}, "notes": ["A Bader charge is not an oxidation state: in a salt it's usually smaller, and in an alloy it also counts how the atoms share the space.", "Our own script averages the atoms' charges, and gives any maximum of the density on a bond between two like atoms of a non-metal or metalloid to those atoms.", "Electrons between the atoms, as in an electride, count as an atom's unless the density has a maximum there.", "The values leave out spin–orbit coupling."], "values": {"mean_charges_e": {"W": 0.8, "Mo": 0.75, "B": -0.76}, "mean_basin_volumes_Å3": {"W": 13.1, "Mo": 12.4, "B": 8.0}}, "structure": {"cell": {"a": 6.174, "b": 3.15, "c": 8.483}, "sites": [["W", "2a", 0, 0, 0], ["Mo", "2b", 0.5, 0, 0.0002], ["Mo", "4c", 0.2498, 0, 0.7113], ["B", "2a", 0, 0, 0.2952], ["B", "2b", 0.5, 0, 0.2966], ["B", "4c", 0.2498, 0, 0.4163]], "relaxed_in": "r²SCAN", "starting_structure": "a calculated one, made by putting other elements into a structure from the Materials Project or the Crystallography Open Database and relaxing it with the learned potential PET-OMat"}, "ground_state": {"method": "r²SCAN", "program": "our DFT code", "energy_above_hull_meV_per_atom": 12, "magnetic_order": "none"}, "notes_on_the_results": {"notes": ["The remaining notes are on the crystal's structure and ground state.", "The crystal lies 12 meV per atom above another structure of this formula, one from OQMD in space group Imm2."]}, "run_times": {"this_property": ["Our DFT code, r²SCAN single point with Bader charges (8 atoms, 1,024 k-points): 29 s on 4 vCPUs (AMD EPYC)."]}}